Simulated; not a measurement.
{"formula": "AgGaGeS4", "space_group": "I-4", "property": "point defect", "of": {"defect": "Ag on Ga's site"}, "method": {"name": "HSE06 supercell at one k-point, with the atoms held where r²SCAN left them after a search in PBEsol, and corrected for its size", "program": "VASP 6.6.1, with our DFT code for the band gap and the permittivities, and pydefect 0.10.1 for the correction"}, "notes": ["Charges from +4 to −4 were calculated, in a supercell of 56 atoms whose images lie 11.5 Å apart. There, at one mean-value k-point, away from Γ, VASP relaxed 35 defect structures with PBEsol, and then, with r²SCAN, the best at each charge that the defect held. A relaxation stops, often at its first step in the second functional, once it is predicted to gain under 4 meV more in the first or 8 meV in the second, and that gain is counted. One that runs out of steps may have up to 50 meV left. The size correction (after Kumagai and Oba) uses a static permittivity of 8.4 to 8.8 by axis.", "Where Ag has a partly filled d or f shell, its levels are less sure, since its structures and spins come from semilocal functionals, and a hybrid too can misplace such a shell.", "Each charge's spin was chosen at a k-point that splits degenerate levels, and in PBEsol unless another came close there, so a higher one may be the true one. Only the nearest neighbours are listed, so longer bonds may be left out.", "The remaining notes are on the crystal's structure and ground state.", "r²SCAN puts Cu's and Ag's filled d levels too high, so such a compound's gap is typically 0.6 to 1.1 eV too narrow, and can close."], "caution": "Some of these results are doubtful; see the notes after them.", "values": {"host_band_gap_eV": 3.07, "stable_charges": [1, 0, -1, -2], "transition_levels": [{"charges": "+1/0", "above_valence_band_eV": 0.47, "below_conduction_band_eV": 2.6}, {"charges": "0/-1", "above_valence_band_eV": 0.81, "below_conduction_band_eV": 2.26}, {"charges": "-1/-2", "above_valence_band_eV": 1.39, "below_conduction_band_eV": 1.68}]}, "structure": {"cell": {"a": 5.737, "c": 9.675}, "sites": [["Ag", "2a", 0, 0, 0], ["Ga", "2b", 0, 0, 0.5], ["Ge", "2c", 0, 0.5, 0.25], ["S", "8g", 0.2187, 0.2435, 0.3646]], "relaxed_in": "r²SCAN", "starting_structure": "a calculated one from the Alexandria database"}, "ground_state": {"method": "r²SCAN", "program": "our DFT code", "energy_above_hull_meV_per_atom": 0, "magnetic_order": "none"}, "notes_on_the_results": {"notes": ["VASP then ran HSE06 on eight of the defect's structures and on the perfect cell, with the atoms held. Those are the states that were stable in r²SCAN or might become so, with any other spin that lay lowest in PBEsol but that neither of the two could hold, and the hybrid hasn't tested any other charge. The valence-band top is the perfect cell's highest level, moved by r²SCAN's step from its k-point to the true top, and the gap of 3.1 eV is HSE06's by our DFT code.", "As the Fermi level rises through the gap, the defect's charge goes from +1 to 0, then −1, then −2. (+1/0) lies 0.47 eV above the valence-band top and 2.60 eV below the conduction-band bottom. (0/−1) lies 0.81 eV above the valence-band top and 2.26 eV below the conduction-band bottom. (−1/−2) lies 1.39 eV above the valence-band top and 1.68 eV below the conduction-band bottom.", "Counting from the valence-band top, the study from r²SCAN's energies, in the same gap, has (+2/0) at 0.16 eV; (0/−1) at 1.06 eV; (−1/−2) at 1.61 eV. Not all of that study's levels are settled.", "At a charge of −2, it has 4 S at 2.49 Å, where Ga had 4 S at 2.29 Å. At a charge of −1, with one unpaired electron and 62% of the atoms' spin on one Ag and two S, it has 4 S at 2.43 to 2.47 Å, where Ga had 4 S at 2.29 Å. At a charge of 0, with two unpaired electrons and 69% of the atoms' spin on one Ag and four S, it has 4 S at 2.42 to 2.48 Å, where Ga had 4 S at 2.29 Å. At a charge of +1, with one unpaired electron and 43% of the atoms' spin on one S, it has 3 S at 2.35 to 2.53 Å, where Ga had 4 S at 2.29 Å (of which 1 S is now 3.17 Å away), and lies 1.0 Å off the site, and one S atom has moved 1.2 Å off its site, and two S have formed a bond of 2.02 Å.", "HSE06 often makes so wide a gap too narrow, by a few tenths of an eV or, in the widest, by over 2 eV, so levels may lie further from one edge or both than is given, and one just inside the true gap may be missed.", "The remaining notes are on the crystal's structure and ground state.", "Learned potentials relaxed some other structures of this formula and put them higher, and DFT didn't calculate them, so one may still be lower."], "on_the_method": {"known_error": "This sort of defect wasn't checked systematically, but donors' levels deeper than 0.1 eV were 0.3 eV from measured ones on average, and anion vacancies' 0.5 eV."}}, "run_times": {"this_property": ["Our DFT code, r²SCAN single point (7 atoms, 4×4×4 k-mesh): 5 s on 4 vCPUs (AMD EPYC).", "Our DFT code, HSE06 single point with band energies (7 atoms, 4×4×4 k-mesh, bands at 3 k-points): 47 s on 16 vCPUs (AMD EPYC).", "Our DFT code, r²SCAN single point with band energies (7 atoms, 5×5×5 k-mesh, bands at 4 k-points): 8 s on 4 vCPUs (AMD EPYC).", "Our DFT code, r²SCAN DFPT Γ-point phonons, permittivity and Born charges with their ground state (7 atoms, 5×5×5 k-mesh, further k-points of its own for the field's response): 24 s on 16 vCPUs (AMD EPYC).", "pydefect, finite-size charge corrections, 54 runs: 1 to 4 s each on 4 vCPUs, summing to 2.0 min.", "Its runs, timed or not, include those on the perfect crystal, and the semilocal search for the defect's structures."]}}